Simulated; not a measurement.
{"material": "perovskite SrHfO₃ with 1 Ce for Hf in 8 formula units, stress-free", "wanted": "its permittivity, soft modes and gap, as a capacitor's dielectric", "series": ["perovskite SrMO₃ with 1 Ce for M in 8 formula units, stress-free: M changes", "perovskite SrHfO₃ with 1 M for Hf in 8 formula units, stress-free: M changes", "perovskite AHfO₃ with 1 Ce for Hf in 8 formula units, stress-free: A changes"], "method": "Plane-wave PAW DFT in VASP 6.6.1 (a patched build, r10), at 0 K and without spin, in a neutral periodic cell, Sr₈Hf₇CeO₂₄. It has a cutoff of 600 eV, mostly the GW potentials, a correction for Pulay stress, and 8 k-points, moved a quarter of a step off Γ. The learned potential PET-MAD searched for distortions from 34 shaken starts, and PBEsol relaxed its lowest minimum. Each functional relaxed the atoms and the lattice itself, and went on downhill wherever a vibration at Γ was unstable, alone or with a strain, whose stiffness was taken from the learned potential. So only distortions with this cell's period were tried. Force constants are by central differences: along all 117 directions in PBEsol, and along the soft and polar ones (20 in r²SCAN+rVV10 and 23 in the LDA) in the others, with PBEsol's between the rest. Optical permittivities and Born charges are by perturbation theory, which VASP doesn't have for meta-GGAs. So each permittivity that is labelled r²SCAN+rVV10 has that functional's structure and forces, but PBEsol's optical part and Born charges on that structure. For fields of 1 MV/cm, the atoms are relaxed at fixed strain under the field's forces on their zero-field Born charges, with the symmetry that the field leaves. Gaps are on a finer mesh through Γ. A hybrid's is for the r²SCAN+rVV10 structure, as PBEsol's gap there plus the hybrid's change from it on a coarse mesh. The dielectric-dependent hybrid is PBE0 with its share of exact exchange set to 1 over PBEsol's mean optical permittivity there.", "definitions": "Permittivities are relative and at fixed strain, for one domain with classical ions at 0 K, and have no part from moving walls, hopping defects or carriers. a, b and c are the conventional axes of the ideal perovskite structure, as this cell deforms them. Where it shears them, values along a, b and c are along the three perpendicular directions that lie nearest to them. A mean is a third of the trace. A numerical range is for every force constant being 0.1 eV/Å² stiffer or softer, and a permittivity is given as over a value where a direction that carries a dipole is too flat to resolve. The permittivity between two fields is the change in electric displacement over the change in field, each applied to the relaxed cell. An axis's soft mode is the lowest transverse vibration that gives at least a tenth of the ions' permittivity along it, or else the one that gives most. Where several give about a tenth, a slight change in the forces can change which that is. A negative frequency is an imaginary one. A polar distortion is one that allows a polarisation which the ions on their ideal sites wouldn't, and may be only a dopant's off-centring. Shifts are from the nearest ideal sites, less the anions' mean shift. Their polarisation has no part from the electrons, and includes that of the atoms that move around a dopant or vacancy, which isn't ferroelectricity. Space groups hold within 0.012 Å, and coordinations are Hoppe's effective ones. A cell's framework is the bonds of the cations on Hf's sites, up to 1.3 times each one's mean length. The cell counts as its phase while it keeps most of the ideal framework's bonds, gains few others, and keeps roughly its shape, so it may be tilted, distorted, or rebuilt around a dopant.", "known_errors": ["Against measurements, where the first method is judged by marks that were set beforehand. In these checks alone, a cell with any polar distortion counts as having a 1/ε of 0, since none of the measured crystals is ferroelectric.", "1/ε of zirconates, hafnates, scandates and like perovskites at room temperature, in r²SCAN+rVV10, PBEsol and the LDA: 22 values are off by a mean 10%, 13% and 11%, or with signs −2.5%, −8% and −2.3% (mark 20%). That passes.", "1/ε between undoped oxides or their axes, in r²SCAN+rVV10, PBEsol and the LDA: 20 changes are off by 23%, 24% and 26% of their mean size (mark 50%); the sign is right in 20, 20 and 20 of 20 (mark 80%). That passes. Scored again afterwards, with each polar cell's own permittivity: 20 changes are off by 24%, 26% and 26% of their mean size; the sign is right in 20, 19 and 20 of 20.", "1/ε with doping or alloying, in rutile, perovskites and MgO, where Al in rutile has only a sign, in r²SCAN+rVV10, PBEsol and the LDA: 7 changes are off by 132%, 122% and 136% of their mean size (mark 50%); the sign is right in 8, 5 and 7 of 10 (mark 80%). That misses. Scored again afterwards, with each polar cell's own permittivity: 7 changes are off by 62%, 72% and 63% of their mean size; the sign is right in 8, 6 and 7 of 10.", "The permittivity in a field has no check against measurements for such oxides.", "Undoped oxides' soft modes at room temperature, in r²SCAN+rVV10, PBEsol and the LDA: 11 values are off by a mean 17%, 27% and 15%, or with signs −14%, −27% and −9% (mark 15%). That misses.", "Undoped oxides' lattice constants at room temperature, in r²SCAN+rVV10, PBEsol and the LDA: 12 values are off by a mean 0.2%, 0.3% and 1.2%, or with signs −0.2%, −0.3% and −1.2% (mark 0.5%). That passes.", "Undoped oxides' optical permittivity, which for the first method is PBEsol's on its structure, in r²SCAN+rVV10, PBEsol and the LDA: 7 values are off by a mean 15%, 16% and 15%, or with signs 15%, 16% and 15% (mark 10%). That misses.", "Undoped oxides' gaps, mostly optical ones, in HSE06, the dielectric-dependent hybrid, r²SCAN+rVV10, PBEsol and the LDA: 18 values are off by a mean 8%, 6%, 29%, 42% and 40%, or with signs −2.6%, 3.0%, −29%, −42% and −40% (mark 10%); 11 changes are off by 38%, 20%, 38%, 48% and 43% of their mean size (mark 50%); the sign is right in 10, 11, 10, 9 and 10 of 11 (mark 80%). That passes.", "A ferroelectric cell's permittivity is that of one frozen domain. So a dopant or strain that makes it more polar can lower it here, and yet raise it at room temperature, by bringing the Curie point nearer. No such permittivity has a check against measurements.", "A finer k-mesh moved a soft mode's force constant by up to 0.1 eV/Å² in rutile, anatase and SrTiO₃, which is about 3% of a permittivity of 100, and 30% of one of 1,000. Equivalent axes can differ by as much. Four cases were repeated whole on finer meshes, which moved their gaps by under 1%.", "In the first 63 repeats in Quantum ESPRESSO, with other potentials, PBEsol's 1/ε differed by a median 3%. Soft crystals differed more: KTaO₃'s permittivity was about 330 here and 2,500 there, and BaO's 109 and 75.", "A doped cell is one arrangement, and not an average over them. So the arrangement, and the cell's shape, can decide the sign of a change, and of a trend with the share.", "The learned potential slightly favours polar forms. Of the first 135 cells that were searched again from another seed, two ended lower, by 1 and 4 meV per formula unit. "], "static_permittivity_along_a_b_c": {"r²SCAN+rVV10": [27.7, 28.5, 31.1], "PBEsol": [29.5, 30.4, 34.5], "LDA": [27.2, 28.1, 32.2]}, "mean_static_permittivity": {"r²SCAN+rVV10": 29.1, "PBEsol": 31.5, "LDA": 29.1}, "principal_static_permittivities": {"r²SCAN+rVV10": [26.2, 27.3, 33.9], "PBEsol": [28.3, 29.3, 36.8], "LDA": [26.3, 27.2, 33.9]}, "optical_permittivity_along_a_b_c": {"PBEsol on the r²SCAN+rVV10 structure": [4.57, 4.57, 4.54], "PBEsol": [4.57, 4.57, 4.53], "LDA": [4.6, 4.59, 4.55]}, "along c (the most polarisable axis in PBEsol)": {"static_permittivity's_numerical_range": {"r²SCAN+rVV10": [30.0, 32.5], "PBEsol": [33.0, 36.3], "LDA": [30.9, 33.8]}, "permittivity_between_fields_of_±1_MV_per_cm": {"r²SCAN+rVV10": 31.1, "PBEsol": 34.5, "LDA": 32.3}, "polarisation_gained_in_each_field_uC_per_cm2": {"r²SCAN+rVV10": [2.67, 2.67], "PBEsol": [2.96, 2.96], "LDA": [2.77, 2.77]}, "energy_stored_in_each_field_J_per_cm3": {"r²SCAN+rVV10": [1.33, 1.33], "PBEsol": [1.48, 1.48], "LDA": [1.38, 1.38]}}, "soft_mode_along_a_b_c_per_cm": {"r²SCAN+rVV10": [216, 138, 125], "PBEsol": [208, 135, 116], "LDA": [215, 190, 121]}, "its_share_of_the_ions'_permittivity": {"r²SCAN+rVV10": [0.13, 0.11, 0.16], "PBEsol": [0.12, 0.14, 0.1], "LDA": [0.11, 0.15, 0.14]}, "the_cell's_lowest_and_highest_optical_vibration_per_cm": {"PBEsol": [62, 793]}, "gap_eV": {"r²SCAN+rVV10": 2.85, "PBEsol": 2.6, "LDA": 2.62, "HSE06": 4.62, "dielectric-dependent hybrid": 5.04}, "dielectric-dependent_hybrid's_share_of_exact_exchange": 0.219, "space_group": {"r²SCAN+rVV10": "P-1", "PBEsol": "P-1", "LDA": "P-1"}, "a_b_c_A": {"r²SCAN+rVV10": [4.103, 4.105, 4.098], "PBEsol": [4.099, 4.101, 4.092], "LDA": [4.064, 4.066, 4.056]}, "angles_deg": {"r²SCAN+rVV10": [89.9, 90.0, 90.4], "PBEsol": [90.0, 90.0, 90.5], "LDA": [89.9, 90.0, 90.6]}, "volume_per_formula_unit_A3": {"r²SCAN+rVV10": 69.03, "PBEsol": 68.77, "LDA": 67.02}, "mean_polar_shift_of_Hf_along_a_b_c_A": {"r²SCAN+rVV10": [0.0, 0.0, 0.0], "PBEsol": [0.0, 0.0, 0.0], "LDA": [0.0, 0.0, 0.0]}, "mean_angle_at_the_anions_that_join_octahedra_deg": {"r²SCAN+rVV10": 155.7, "PBEsol": 154.7, "LDA": 153.9}, "what_explains_them_in_r²SCAN+rVV10": {"by_element": {"Sr": {"mean_bond_A": 2.672, "shortest_bond_A": 2.462, "coordination": 7.8, "largest_shift_A": 0.2, "mean_PBEsol_born_charge_along_a_b_c_e": [2.53, 2.52, 2.46]}, "Hf": {"mean_bond_A": 2.084, "shortest_bond_A": 2.047, "coordination": 6.0, "largest_shift_A": 0.0, "mean_PBEsol_born_charge_along_a_b_c_e": [5.77, 5.74, 5.76]}, "Ce": {"mean_bond_A": 2.205, "shortest_bond_A": 2.204, "coordination": 6.0, "largest_shift_A": 0.0, "mean_PBEsol_born_charge_along_a_b_c_e": [5.21, 5.32, 5.25]}, "O": {"largest_shift_A": 0.58, "mean_PBEsol_born_charge_along_a_b_c_e": [-2.74, -2.73, -2.72]}}, "framework's_bonds": {"ideal": 48, "lost": 0, "new": 0}, "valence_edge": {"over_the_mean_potential_at_the_oxygen_cores_eV": 121.63, "elements'_shares": {"O": 0.83, "Ce": 0.12}}, "conduction_edge": {"over_the_mean_potential_at_the_oxygen_cores_eV": 124.49, "elements'_shares": {"Ce": 0.99}}}, "changes": {"from": "perovskite SrHfO₃, stress-free", "1000 over the mean static permittivity": {"r²SCAN+rVV10": -2.0, "PBEsol": -1.5, "LDA": -1.7, "methods_agree_on_the_sign": "yes"}, "the permittivity between fields of ±1 MV/cm along the most polarisable axis": {"r²SCAN+rVV10": 3.0, "PBEsol": 3.1, "LDA": 3.1, "methods_agree_on_the_sign": "yes"}, "the gap, in eV": {"r²SCAN+rVV10": -1.93, "PBEsol": -1.58, "LDA": -1.52, "HSE06": -1.24, "dielectric-dependent hybrid": -1.35, "methods_agree_on_the_sign": "yes"}}, "r²SCAN+rVV10_structure": {"cell_A": [[8.206, -0.027, 0.0], [-0.027, 8.21, 0.004], [0.0, 0.004, 8.197]], "fractional_positions": {"Sr": "0.9784 0.0038 0.0026; 0.0156 0.9812 0.4955; 0.9839 0.5184 0.0045; 0.0075 0.4841 0.4963; 0.4925 0.0159 0.0037; 0.5161 0.9816 0.4955; 0.4844 0.5188 0.0045; 0.5216 0.4962 0.4974", "Hf": "0.2500 0.2500 0.2500; 0.2500 0.7500 0.2500; 0.2500 0.7500 0.7500; 0.7500 0.2500 0.2500; 0.7500 0.2500 0.7500; 0.7500 0.7500 0.2500; 0.7500 0.7500 0.7500", "Ce": "0.2500 0.2500 0.7500", "O": "0.2160 0.1884 0.0101; 0.9993 0.2230 0.2943; 0.2791 0.9994 0.2966; 0.2840 0.3116 0.4899; 0.9899 0.2060 0.6984; 0.2941 0.9904 0.6992; 0.2881 0.7863 0.0007; 0.9997 0.7799 0.2195; 0.2209 0.5006 0.2034; 0.2119 0.7137 0.4993; 0.9995 0.7923 0.7790; 0.2059 0.5096 0.8008; 0.8014 0.2690 0.0006; 0.5007 0.2770 0.2057; 0.7210 0.9996 0.2197; 0.6986 0.2310 0.4994; 0.5101 0.2940 0.8016; 0.7090 0.9993 0.7808; 0.7277 0.7152 0.0004; 0.5003 0.7201 0.2805; 0.7790 0.5004 0.2803; 0.7723 0.7848 0.4996; 0.5005 0.7077 0.7210; 0.7910 0.5007 0.7192"}}, "run_times": ["a search with the learned potential PET-MAD (40 atoms): 167 s on 16 vCPUs (AMD EPYC).", "PBEsol relaxation in VASP, 2 runs (40 atoms): 585 to 587 s each on 32 vCPUs (AMD EPYC, Intel Xeon).", "PBEsol forces on displaced atoms in VASP, 8 runs (40 atoms): 1,590 to 2,698 s each on 32 vCPUs (AMD EPYC, Intel Xeon).", "r²SCAN+rVV10 relaxation in VASP (40 atoms): 1,433 s on 32 vCPUs (Intel Xeon).", "PBEsol permittivity and Born charges by perturbation theory in VASP, 2 runs (40 atoms): 2,237 to 2,616 s each on 32 vCPUs (AMD EPYC, Intel Xeon).", "r²SCAN+rVV10 forces on displaced atoms in VASP, 6 runs (40 atoms): 1,293 to 2,295 s each on 32 vCPUs (AMD EPYC, Intel Xeon).", "r²SCAN+rVV10 relaxation under constant forces in VASP (40 atoms): 1,188 s on 32 vCPUs (Intel Xeon).", "r²SCAN+rVV10 levels on a fine mesh in VASP (40 atoms): 1,381 s on 32 vCPUs (AMD EPYC).", "PBEsol relaxation under constant forces in VASP (40 atoms): 586 s on 32 vCPUs (AMD EPYC).", "PBEsol levels on a fine mesh in VASP, 2 runs (40 atoms): 971 to 1,934 s each on 32 vCPUs (AMD EPYC).", "LDA relaxation in VASP (40 atoms): 506 s on 32 vCPUs (Intel Xeon).", "LDA forces on displaced atoms in VASP, 4 runs (40 atoms): 478 to 1,393 s each on 32 vCPUs (AMD EPYC, Intel Xeon).", "LDA permittivity and Born charges by perturbation theory in VASP (40 atoms): 1,893 s on 32 vCPUs (Intel Xeon).", "LDA relaxation under constant forces in VASP (40 atoms): 539 s on 32 vCPUs (Intel Xeon).", "LDA levels on a fine mesh in VASP (40 atoms): 948 s on 32 vCPUs (AMD EPYC).", "HSE06 single point in VASP (40 atoms): 1,471 s on 32 vCPUs (AMD EPYC).", "dielectric-dependent hybrid single point in VASP (40 atoms): 1,562 s on 32 vCPUs (AMD EPYC)."]}